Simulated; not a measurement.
{"formula": "La4RuIr", "space_group": "Cmmm", "property": "orbital make-up of the electronic states", "method": {"name": "r²SCAN, with Löwdin's projections of the states", "program": "our DFT code", "known_error": "In our tests on 61 crystals, our DFT code and VASP agreed within 0.05 eV on a centre and 1 point on a share nine times in ten, but another choice of orbitals often changes a share by 10 to 60% of itself, and typically moves a centre by 0.1 eV, or by 0.3 for an early metal's d and 0.7 for a metal's p."}, "notes": ["Our DFT code projects the states on free atoms' orbitals, made orthogonal by Löwdin's method, and our own script averages over energy, so counts and shares are approximate.", "A shell's centre is the mean energy of the middle 80% of its filled states, over all its element's atoms, and its marks are the means around their 10% and 90% points. Its count includes its share of the bonds, so a formally empty shell has one too.", "Energies are from the Fermi level, and states are counted down to −12 eV, or −17 for La 5d. A shell may have gaps between its marks, so its centre is a mean and needn't be a level. Weight in a distant band can pull a mark far out, and the centre too.", "Densities of states are of both spins, and are converged to about 5%, except beside narrow peaks and in dips. Those at the Fermi level are averaged over about 0.1 eV, so beside a steep edge they take in its tail.", "The rest of the states lies in shells that aren't named, such as most elements' outer s, or in no orbital, as between the atoms. Most metals' empty p shells aren't projected on, so their neighbours' counts and shares take in part of that weight.", "The d shell of La is wide enough to take in part of the neighbours' states, so its weight in the filled states and at the Fermi level can be too high.", "The f shell of La is empty in the free atom, so its count is mixed in from other states, and its weight in the filled states and at the Fermi level depends much on the projection.", "These states are calculated without spin–orbit coupling, which would split Ir 5d."], "values": {"filled_shells": {"La 5d": {"electrons_per_atom": 2.0, "centre_eV": -1.98, "lower_mark_eV": -3.4, "upper_mark_eV": -0.5}, "La 4f": {"electrons_per_atom": 0.2, "centre_eV": -2.04, "lower_mark_eV": -3.1, "upper_mark_eV": -0.5}, "Ru 4d": {"electrons_per_atom": 7.5, "centre_eV": -2.02, "lower_mark_eV": -2.8, "upper_mark_eV": -1.4}, "Ir 5d": {"electrons_per_atom": 8.0, "centre_eV": -2.93, "lower_mark_eV": -3.4, "upper_mark_eV": -2.0}}, "states_at_the_fermi_level_per_eV_per_atom": 0.65, "mean_states_per_eV_per_atom_in_ranges_from_the_fermi_level": {"−1.5 to 0 eV": 0.7, "−0.3 to 0 eV": 0.51, "0 to 0.3 eV": 0.78, "0 to 1.5 eV": 1.4}, "shares_at_the_fermi_level_percent": {"La 5d": 69, "La 4f": 6, "Ru 4d": 4, "Ir 5d": 3, "the rest": 18}, "states_at_the_fermi_level_per_eV_per_atom_of_its_element": {"La 5d": 0.68, "La 4f": 0.062, "Ru 4d": 0.14, "Ir 5d": 0.11}}, "structure": {"cell": {"a": 9.534, "b": 9.586, "c": 4.319}, "sites": [["La", "4g", 0.3005, 0, 0], ["La", "4j", 0, 0.1948, 0.5], ["Ru", "2a", 0, 0, 0], ["Ir", "2c", 0.5, 0, 0.5]], "relaxed_in": "r²SCAN", "starting_structure": "a calculated one from the Alexandria database"}, "ground_state": {"method": "r²SCAN", "program": "our DFT code", "energy_above_hull_meV_per_atom": 18, "magnetic_order": "none"}, "notes_on_the_results": {"notes": ["Within 1.5 eV of the Fermi level the density of states, per eV and atom and averaged over about 0.1 eV, is highest (1.95) at +0.85 eV. Within 1.5 eV of the Fermi level it is lowest (0.33) at −0.45 eV."]}, "run_times": {"this_property": ["Our DFT code, r²SCAN single point with density of states (6 atoms, 288 k-points, 1,500-point k-mesh for the density of states): 20 s on 16 vCPUs (AMD EPYC)."]}}